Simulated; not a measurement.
{"formula": "Dy2HfS5", "space_group": "Pnma", "property": "lattice thermal conductivity", "of": {"temperature_K": 600}, "method": {"name": "the phonons' Boltzmann equation with three-phonon, four-phonon and isotope scattering, and wave-like tunnelling between branches, on forces from r²SCAN", "program": "Our DFT code, phono3py 4.13 and FourPhonon 1.3, with our own scripts for the force constants", "known_error": "In our test of r²SCAN near 300 K on 7 crystals with such strongly damped phonons, it was typically a factor of 1.4 from the measured value, and mostly too low."}, "notes": ["The crystal is taken as perfectly ordered, and any mixing of its elements on one kind of site, as in a solid solution, would usually lower the conductivity, and greatly if their masses differ widely.", "The conductivity is a mean over directions, for the perfect lattice as it is at 0 K, whether or not that survives to this temperature.", "The force constants were fitted to the forces in 46 randomly displaced supercells, with Born charges found by perturbation theory in our DFT code with r²SCAN.", "The strongest bonds set the cubic forces' share, which says little of a loosely held atom.", "The carriers' medians are weighted by the heat that each mode carries, and that of the free path needn't be the product of the other two. These medians follow whichever modes still carry the heat, so more scattering can raise them.", "Branches are counted from the lowest at each wavevector.", "The phonons' mesh has 245 wavevectors, and a listed mode's share of the heat is that of all its equivalent wavevectors together. The modes nearest Γ also stand for the longer waves that the mesh misses, so their shares, and those of the lowest frequencies, depend on the mesh.", "Tunnelling between branches is in the conductivity, and is left out of the shares of the heat and of the medians.", "The 4f levels of Dy, which scatter phonons and hold heat in a real crystal, are left out.", "Wavevectors q are in the reciprocal axes of the conventional cell.", "Our tests of these vibrations against measurement had no crystal with a partly filled 4f shell in the core.", "The values leave out spin–orbit coupling.", "The remaining notes are on the crystal's structure and ground state.", "Dy is calculated as trivalent, with its 4f electrons held in the core, so their moment and levels are left out. Its PAW file is pslibrary's, regenerated with an added f projector that was set by agreement with VASP.", "The gap in r²SCAN is typically 20 to 30% too narrow, by our tests.", "The ground state's values with spin–orbit coupling are our DFT code's without it, plus the changes that VASP finds in r²SCAN, since our DFT code can't add it with our PAW files that hold 4f electrons in the core."], "caution": "Some of these results are doubtful; see the notes after them.", "values": {"conductivity_W_per_m_K": 1.7, "conductivity_by_axis_W_per_m_K": {"a": 1.4, "b": 1.9, "c": 1.8}, "isotopically_pure_conductivity_W_per_m_K": 1.7, "conductivity_in_100_nm_grains_W_per_m_K": 1.3, "conductivity_by_axis_within_one_100_nm_grain_W_per_m_K": {"a": 1.1, "b": 1.5, "c": 1.5}, "frequency_below_which_heat_is_carried_in_100_nm_grains_cm-1": {"50%": 50, "90%": 126}, "percent_of_heat_by_the_lowest_three_branches_in_100_nm_grains": 63, "lattice_thermal_diffusivity_mm2_per_s": 0.84, "isochoric_heat_capacity_MJ_per_m3_K": 2.01, "heat_carriers": {"median_free_path_nm": 20, "median_speed_km_per_s": 2.4, "median_lifetime_ps": 7.9, "percent_of_heat_capacity_that_carries_half_the_heat": 0.54}, "frequency_below_which_heat_is_carried_cm-1": {"50%": 41, "90%": 109}, "percent_of_heat_by_frequency_cm-1": {"0 to 20": 10, "20 to 40": 34, "40 to 60": 27, "60 to 80": 11, "80 to 100": 5, "100 to 120": 4, "120 to 140": 2, "140 to 160": 1, "160 to 180": 0, "180 to 200": 0, "over 200": 5}, "percent_of_heat_by_branch": {"1": 24, "2": 23, "3": 25, "4": 3, "5": 3, "6": 1, "7 to 96": 22}, "modes_that_carry_the_most_heat": [{"branch": 3, "at": "q = (0, 1/7, 0)", "equivalent_wavevectors": 2, "frequency_cm-1": 31, "speed_km_per_s": 5.0, "lifetime_ps": 30, "percent_of_heat": 5.3}, {"branch": 3, "at": "q = (1/5, 0, 0)", "equivalent_wavevectors": 2, "frequency_cm-1": 25, "speed_km_per_s": 4.2, "lifetime_ps": 25, "percent_of_heat": 2.9}, {"branch": 3, "at": "q = (0, 0, 1/7)", "equivalent_wavevectors": 2, "frequency_cm-1": 31, "speed_km_per_s": 4.6, "lifetime_ps": 17, "percent_of_heat": 2.8}, {"branch": 3, "at": "q = (1/5, 1/7, 0)", "equivalent_wavevectors": 4, "frequency_cm-1": 41, "speed_km_per_s": 4.6, "lifetime_ps": 11, "percent_of_heat": 2.7}, {"branch": 3, "at": "q = (1/5, 0, 1/7)", "equivalent_wavevectors": 4, "frequency_cm-1": 40, "speed_km_per_s": 4.1, "lifetime_ps": 12, "percent_of_heat": 2.5}, {"branch": 2, "at": "q = (1/5, 0, 0)", "equivalent_wavevectors": 2, "frequency_cm-1": 16, "speed_km_per_s": 2.8, "lifetime_ps": 50, "percent_of_heat": 2.4}, {"branch": 3, "at": "q = (0, 1/7, 1/7)", "equivalent_wavevectors": 4, "frequency_cm-1": 44, "speed_km_per_s": 4.6, "lifetime_ps": 8.8, "percent_of_heat": 2.3}, {"branch": 2, "at": "q = (1/5, 1/7, 1/7)", "equivalent_wavevectors": 8, "frequency_cm-1": 29, "speed_km_per_s": 2.6, "lifetime_ps": 15, "percent_of_heat": 2.3}], "heat_capacity_weighted_anharmonic_linewidth_percent_of_frequency": 4.0, "cubic_forces_at_classical_thermal_displacements_percent_of_harmonic": 22, "four_phonon_percent_of_heat_carrying_phonons_scattering": 7, "tunnelling_percent_of_conductivity": 19}, "structure": {"cell": {"a": 11.524, "b": 7.719, "c": 7.243}, "sites": [["Dy", "8d", 0.1787, 0.0026, 0.0218], ["Hf", "4c", 0.4946, 0.25, 0.0751], ["S", "4c", 0.2073, 0.25, 0.3105], ["S", "4c", 0.3188, 0.25, 0.8324], ["S", "4c", 0.4966, 0.25, 0.4473], ["S", "8d", 0.0936, 0.0358, 0.6605]], "relaxed_in": "r²SCAN", "starting_structure": "a calculated one from the Materials Project"}, "ground_state": {"method": "r²SCAN", "program": "our DFT code", "energy_above_hull_meV_per_atom": 5, "magnetic_order_without_4f_moments": "none"}, "notes_on_the_results": {"notes": ["The conductivity would be 6% higher without four-phonon scattering, and unchanged in the relaxation-time approximation.", "Our own correction for the longest sound waves, which phono3py's mesh samples poorly, gives 13% of the conductivity.", "The grains' walls are taken to scatter every phonon. The conductivity in grains includes 0.33 W/(m K) of tunnelling, which was calculated again with the walls' scattering added to the modes' widths. The values by axis within one grain include tunnelling.", "Tunnelling isn't calculated again for the mean values without four-phonon scattering and with one isotope of each element, but is held at 0.33 W/(m K).", "By the fitted force constants, the lowest optical mode at Γ is 60 cm⁻¹, with 83% of its kinetic energy on Dy and 12% on S; and the lowest mode of the waves that double the cell, at q = (1/2, 0, 0), is 38 cm⁻¹, moving the atoms mostly along b, with 54% of its kinetic energy on Dy, 26% on Hf and 20% on S. Under 40 cm⁻¹ the fit can be off by tens of cm⁻¹, and can hide a weak instability. A mode can be low because its atoms are heavy, so these shares needn't show which atom is held most loosely.", "At 600 K its phonons are strongly damped. Heat then also shifts their frequencies, which is left out, and can change the value by a third or more.", "A separate calculation of its harmonic spectrum, by frozen waves, found no imaginary mode at its own wavevectors."]}, "run_times": {"this_property": ["Drawing of randomly displaced supercells: 2 s on 4 vCPUs (AMD EPYC).", "Our DFT code, r²SCAN single point, 44 runs: from 50 s (96 atoms, 4 k-points) to 8.4 min (128 atoms, 6 k-points) on 4 vCPUs, summing to 1.9 h.", "Our DFT code, r²SCAN single point, 2 runs (160 atoms, 6 k-points): 5 s each on one H100 GPU.", "Our DFT code, r²SCAN single point, 4 runs (160 atoms, 6 k-points): 59 s to 3.8 min each on 16 vCPUs, summing to 10 min.", "Our DFT code, r²SCAN DFPT permittivity and Born charges with their ground state (32 atoms, 24 k-points, 144-point k-mesh for the field's response in a reduced basis): 6.2 min on 16 vCPUs (AMD EPYC 9R45).", "phono3py and FourPhonon, phonon Boltzmann transport with three-phonon scattering and randomly sampled four-phonon processes, after a fit of force constants to given forces (32 atoms, 245 three-phonon q-points): 6.6 min on 16 vCPUs (AMD EPYC).", "Together these used 14 vCPU-hours and 11 s of an H100."]}}